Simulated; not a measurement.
{"material": "amorphous TiO₂ on InGaSb₂", "family": "amorphous insulators on silicon, germanium and other cubic channels", "design": {"channel": "InGaSb2", "host": "Ti", "guest": null, "share": 0.4, "nitrogen": 0}, "what": "one periodic stack of amorphous TiO₂ and InGaSb₂(001), with two interfaces", "formula": "Ga24In24Ti56O124Sb40", "method": "A stack is periodic, with two abrupt interfaces on InGaSb₂(001), and has no native oxide, interlayer, hydrogen or fixed charge. Both of the channel's faces end in Ga and In. The insulator has just enough extra anions to take the electrons of the faces' cut bonds. The channel is an unstrained, ordered cell of eight atoms, and not a random alloy. The insulator was melted and quenched between the faces by the learned potential PET-MAD, with every mass set to 25 u, under restraints that keep the channel whole, its back bonds free of anions, the anions apart and the film unpolarised. Then r²SCAN relaxed it for up to about eight steps at one k-point, with the channel's inner planes held, and lined up the two sides by the potentials at their atoms. The insulator's edges are medians over 6 cells of the glass alone, which PET-MAD quenched and r²SCAN relaxed. They are from PBE0 with 1/ε∞ of exact exchange, in one snapshot of PET-MAD's zero-point and 300 K vibrations. The channel's edges are HSE06's at r²SCAN's lattice, with the valence edge raised as spin–orbit coupling raises r²SCAN's. The code is our DFT code, but for the channel's lattice and spin–orbit shift and the glass's ε∞, which are VASP's.", "check_against_measurements": {"summary": "This method failed its check, against internal photoemission from one group on 12 channels and photoemission from seven groups on silicon. Between channels, a change in the insulator's conduction edge over the channel's valence edge was 0.68 eV off (root mean square), where 0.5 was allowed and predicting no change gives 0.70. A change of insulator was 0.69 eV off for electrons, against 0.64, and 0.87 for holes, against 0.92. Without silica, both were about twice as far off as predicting no change. Against internal photoemission, the conduction edges of insulators other than silica lay 0.5 eV too low on silicon, on average, and 0.5 eV too high on germanium. Barriers for holes were 0.7 eV too high on average, and Al₂O₃'s and HfO₂'s on silicon 0.9 to 2.3 eV too high. Nine of the alloy channels weren't compared, SiGe among them. The channel's gap, which the barrier for electrons subtracts, is unchecked, as are the density, the permittivity and the bonds.", "properties": {}}, "caveats": ["The potential feels no long-range field, and it sets where the ions near the interface end up, and so the interface's dipole. Melting eight pairs again in r²SCAN moved their mean barriers by up to 0.7 eV, and the standard errors leave that out.", "A stack has a gap if r²SCAN gives it over 0.3 eV at its one k-point. The others are averaged in, and the mean is unsound if they are the majority.", "By our own rule, a cell is partly crystallised if its cations' strongest Bragg peak is over half a perfect crystal's. Glassy ones have 0.15 to 0.4 of it, and some lie between.", "The hybrid's gaps of these glasses can miss those of real films by about 2 eV either way. Silica's is 9.9 eV against a measured 8.9 (Afanas'ev and Stesmans, 2000)."], "caution": "Some of these results are doubtful; see the notes after them.", "this_stack": {"electron_barrier_ev": 1.475, "hole_barrier_ev": 3.066, "r2scan_gap_at_one_k_point_ev": 1.056}, "mean_of_all_stacks": {"electron_barrier_ev": 1.469, "hole_barrier_ev": 3.071, "percent_with_a_gap": 100.0}, "partly_crystallised": false, "strongest_bragg_peak_of_the_cations": 0.171, "mean_atom_of_the_channel_faces": {"bonds_to_insulator_anions": 2.312, "bonds_to_insulator_cations": 0.312, "bonds_along_the_face": 0.0, "share_with_under_four_bonds": 0.0}, "largest_force_left_ev_angstrom": 0.119, "quench_ps": 15.0, "structure_from_learned_potential": {"lattice_angstrom": [[12.697, 0.0, 0.0], [0.0, 12.697, 0.0], [0.0, 0.0, 32.572]], "sites_fractional": [["Ga", 0.9397, 0.9679, 0.4897], ["In", 0.2906, 0.2772, 0.4898], ["Ga", 0.0013, 0.4911, 0.4787], ["In", 0.1814, 0.7191, 0.4841], ["Ga", 0.5111, 0.0467, 0.5042], ["In", 0.7276, 0.2596, 0.4977], ["Ga", 0.4478, 0.5028, 0.4707], ["In", 0.7318, 0.7601, 0.4823], ["Sb", 0.1169, 0.3535, 0.4373], ["Sb", 0.391, 0.1209, 0.4416], ["Sb", 0.0886, 0.8777, 0.4382], ["Sb", 0.357, 0.6507, 0.4301], ["Sb", 0.6017, 0.3757, 0.439], ["Sb", 0.8611, 0.1283, 0.4447], ["Sb", 0.5942, 0.885, 0.4383], ["Sb", 0.877, 0.6274, 0.4381], ["Ga", 0.9915, 0.2401, 0.3911], ["In", 0.2445, 0.9945, 0.3926], ["Ga", 0.9916, 0.7457, 0.3879], ["In", 0.2414, 0.4922, 0.3899], ["Ga", 0.5003, 0.247, 0.3891], ["In", 0.743, 0.9937, 0.3913], ["Ga", 0.5022, 0.7535, 0.3876], ["In", 0.7457, 0.4969, 0.3914], ["Sb", 0.1164, 0.125, 0.3411], ["Sb", 0.3836, 0.375, 0.3411], ["Sb", 0.1164, 0.625, 0.3411], ["Sb", 0.3836, 0.875, 0.3411], ["Sb", 0.6164, 0.125, 0.3411], ["Sb", 0.8836, 0.375, 0.3411], ["Sb", 0.6164, 0.625, 0.3411], ["Sb", 0.8836, 0.875, 0.3411], ["Ga", 0.0, 0.0, 0.2924], ["In", 0.25, 0.25, 0.2924], ["Ga", 0.0, 0.5, 0.2924], ["In", 0.25, 0.75, 0.2924], ["Ga", 0.5, 0.0, 0.2924], ["In", 0.75, 0.25, 0.2924], ["Ga", 0.5, 0.5, 0.2924], ["In", 0.75, 0.75, 0.2924], ["Sb", 0.1164, 0.375, 0.2436], ["Sb", 0.3836, 0.125, 0.2436], ["Sb", 0.1164, 0.875, 0.2436], ["Sb", 0.3836, 0.625, 0.2436], ["Sb", 0.6164, 0.375, 0.2436], ["Sb", 0.8836, 0.125, 0.2436], ["Sb", 0.6164, 0.875, 0.2436], ["Sb", 0.8836, 0.625, 0.2436], ["Ga", 0.0, 0.25, 0.1949], ["In", 0.25, 0.0, 0.1949], ["Ga", 0.0, 0.75, 0.1949], ["In", 0.25, 0.5, 0.1949], ["Ga", 0.5, 0.25, 0.1949], ["In", 0.75, 0.0, 0.1949], ["Ga", 0.5, 0.75, 0.1949], ["In", 0.75, 0.5, 0.1949], ["Sb", 0.1164, 0.125, 0.1462], ["Sb", 0.3836, 0.375, 0.1462], ["Sb", 0.1164, 0.625, 0.1462], ["Sb", 0.3836, 0.875, 0.1462], ["Sb", 0.6164, 0.125, 0.1462], ["Sb", 0.8836, 0.375, 0.1462], ["Sb", 0.6164, 0.625, 0.1462], ["Sb", 0.8836, 0.875, 0.1462], ["Ga", 0.9974, 0.0023, 0.0987], ["In", 0.2551, 0.2441, 0.0953], ["Ga", 0.0071, 0.4928, 0.097], ["In", 0.2506, 0.7493, 0.0981], ["Ga", 0.4962, 0.0049, 0.095], ["In", 0.739, 0.259, 0.0969], ["Ga", 0.5094, 0.4919, 0.0979], ["In", 0.7449, 0.7546, 0.0956], ["Sb", 0.1335, 0.3806, 0.0474], ["Sb", 0.3847, 0.1254, 0.0397], ["Sb", 0.1226, 0.8834, 0.0515], ["Sb", 0.3883, 0.6182, 0.0542], ["Sb", 0.6287, 0.3925, 0.0427], ["Sb", 0.8779, 0.1293, 0.0544], ["Sb", 0.6113, 0.8815, 0.0453], ["Sb", 0.8856, 0.6218, 0.0518], ["Ga", 0.0033, 0.2501, 0.0102], ["In", 0.275, 0.9582, 0.9948], ["Ga", 0.0276, 0.7314, 0.0112], ["In", 0.2694, 0.5098, 0.9956], ["Ga", 0.4789, 0.2973, 0.9974], ["In", 0.7546, 0.0093, 0.001], ["Ga", 0.4786, 0.7558, 0.0052], ["In", 0.7677, 0.5416, 0.9866], ["O", 0.702, 0.9847, 0.6769], ["O", 0.2822, 0.2883, 0.9004], ["Ti", 0.046, 0.0801, 0.8379], ["O", 0.8392, 0.4222, 0.6134], ["O", 0.889, 0.9182, 0.8405], ["Ti", 0.0655, 0.4897, 0.7515], ["O", 0.2751, 0.65, 0.5342], ["O", 0.6809, 0.6161, 0.6559], ["O", 0.4619, 0.2842, 0.8623], ["Ti", 0.9551, 0.3955, 0.933], ["O", 0.0296, 0.1258, 0.697], ["O", 0.2141, 0.2159, 0.5456], ["O", 0.1188, 0.5654, 0.4983], ["Ti", 0.8235, 0.4764, 0.8068], ["Ti", 0.1472, 0.8878, 0.6574], ["O", 0.6973, 0.76, 0.5473], ["Ti", 0.0906, 0.0362, 0.7308], ["O", 0.2346, 0.5495, 0.6595], ["O", 0.1284, 0.6308, 0.9927], ["O", 0.9043, 0.7417, 0.8831], ["Ti", 0.2724, 0.0844, 0.5612], ["O", 0.6706, 0.2934, 0.8809], ["O", 0.3856, 0.8689, 0.9002], ["O", 0.1393, 0.3684, 0.7589], ["Ti", 0.3861, 0.5501, 0.8471], ["Ti", 0.867, 0.8181, 0.9436], ["Ti", 0.2162, 0.7266, 0.5807], ["Ti", 0.962, 0.1802, 0.652], ["O", 0.9369, 0.4757, 0.771], ["Ti", 0.3758, 0.3007, 0.6508], ["O", 0.8723, 0.5461, 0.8498], ["Ti", 0.7773, 0.6395, 0.719], ["O", 0.2497, 0.3177, 0.6265], ["Ti", 0.5823, 0.373, 0.8468], ["O", 0.2865, 0.0661, 0.615], ["O", 0.0993, 0.6241, 0.7263], ["O", 0.8235, 0.3311, 0.8193], ["Ti", 0.5752, 0.5223, 0.6701], ["Ti", 0.3012, 0.8518, 0.7287], ["O", 0.5706, 0.761, 0.6077], ["Ti", 0.9889, 0.8167, 0.8454], ["O", 0.6233, 0.5242, 0.9577], ["O", 0.3605, 0.8196, 0.9806], ["O", 0.4792, 0.4801, 0.8125], ["O", 0.21, 0.9732, 0.7008], ["Ti", 0.4398, 0.7742, 0.6457], ["O", 0.4364, 0.9015, 0.6076], ["O", 0.7678, 0.8994, 0.9123], ["O", 0.5416, 0.6779, 0.8028], ["O", 0.2813, 0.6135, 0.9433], ["Ti", 0.1444, 0.2813, 0.8865], ["O", 0.023, 0.9091, 0.718], ["O", 0.2161, 0.7803, 0.9167], ["Ti", 0.1227, 0.5241, 0.8577], ["Ti", 0.2342, 0.5113, 0.5331], ["O", 0.5759, 0.0365, 0.6064], ["O", 0.19, 0.9765, 0.9397], ["O", 0.4219, 0.309, 0.536], ["O", 0.0904, 0.3385, 0.9323], ["O", 0.7018, 0.7634, 0.7182], ["Ti", 0.9602, 0.6652, 0.5977], ["O", 0.3455, 0.6924, 0.6082], ["O", 0.5985, 0.9544, 0.7566], ["O", 0.4061, 0.7814, 0.7569], ["O", 0.747, 0.5874, 0.771], ["Ti", 0.1754, 0.7111, 0.8069], ["O", 0.0452, 0.4622, 0.692], ["Ti", 0.3594, 0.7361, 0.9282], ["O", 0.8658, 0.0863, 0.6334], ["Ti", 0.5054, 0.2229, 0.5625], ["Ti", 0.2329, 0.8977, 0.8784], ["O", 0.348, 0.2394, 0.6982], ["O", 0.8548, 0.5091, 0.9312], ["O", 0.0943, 0.141, 0.8949], ["O", 0.0132, 0.7622, 0.9541], ["O", 0.8544, 0.8798, 0.9918], ["O", 0.765, 0.3259, 0.5539], ["O", 0.2632, 0.4962, 0.8658], ["O", 0.4331, 0.4329, 0.6555], ["O", 0.5192, 0.8456, 0.6833], ["O", 0.9899, 0.9982, 0.5408], ["O", 0.4562, 0.6346, 0.667], ["O", 0.448, 0.2034, 0.6176], ["O", 0.4228, 0.0427, 0.68], ["O", 0.1158, 0.648, 0.6048], ["Ti", 0.8171, 0.8329, 0.567], ["Ti", 0.3587, 0.5587, 0.634], ["O", 0.3282, 0.2814, 0.7963], ["O", 0.8425, 0.8684, 0.5096], ["Ti", 0.4883, 0.463, 0.5652], ["O", 0.4287, 0.6643, 0.8793], ["O", 0.5447, 0.5499, 0.6034], ["O", 0.7218, 0.5486, 0.5604], ["O", 0.6969, 0.199, 0.6252], ["O", 0.2065, 0.8527, 0.6078], ["O", 0.9427, 0.9931, 0.9228], ["O", 0.3451, 0.4898, 0.5791], ["O", 0.1097, 0.7, 0.8569], ["Ti", 0.6735, 0.6514, 0.5982], ["O", 0.9146, 0.1266, 0.8491], ["O", 0.2695, 0.8192, 0.8318], ["Ti", 0.4389, 0.9857, 0.8728], ["Ti", 0.7068, 0.333, 0.6122], ["O", 0.1884, 0.7925, 0.7538], ["Ti", 0.197, 0.2537, 0.781], ["O", 0.1264, 0.5647, 0.8009], ["Ti", 0.9066, 0.4429, 0.6665], ["O", 0.9029, 0.7062, 0.7229], ["O", 0.0803, 0.392, 0.8552], ["O", 0.5758, 0.2931, 0.8], ["O", 0.9614, 0.5821, 0.6446], ["Ti", 0.4563, 0.2219, 0.8087], ["O", 0.922, 0.3511, 0.9826], ["O", 0.7335, 0.1084, 0.8792], ["O", 0.4988, 0.6964, 0.9522], ["O", 0.1397, 0.4221, 0.5594], ["O", 0.6729, 0.4736, 0.823], ["O", 0.8173, 0.5035, 0.6991], ["O", 0.9626, 0.8119, 0.5799], ["O", 0.3107, 0.8102, 0.6759], ["O", 0.4891, 0.0865, 0.8291], ["Ti", 0.8347, 0.4633, 0.5557], ["Ti", 0.3467, 0.1063, 0.7217], ["O", 0.314, 0.4462, 0.4932], ["O", 0.5111, 0.2559, 0.9418], ["O", 0.8897, 0.2984, 0.9011], ["O", 0.0696, 0.5524, 0.9122], ["Ti", 0.7269, 0.0544, 0.6302], ["O", 0.3199, 0.6403, 0.8093], ["O", 0.517, 0.5265, 0.5188], ["O", 0.6764, 0.6258, 0.8871], ["Ti", 0.5616, 0.5901, 0.9178], ["O", 0.0862, 0.7578, 0.6729], ["O", 0.7969, 0.6945, 0.9498], ["Ti", 0.129, 0.6671, 0.9376], ["O", 0.6455, 0.4021, 0.655], ["O", 0.1953, 0.986, 0.541], ["O", 0.3784, 0.3887, 0.9697], ["O", 0.091, 0.9317, 0.8598], ["O", 0.0638, 0.1395, 0.9816], ["O", 0.8927, 0.4265, 0.5052], ["O", 0.456, 0.1376, 0.7571], ["Ti", 0.4106, 0.3409, 0.9144], ["Ti", 0.8122, 0.2418, 0.8616], ["Ti", 0.636, 0.8852, 0.7091], ["O", 0.5478, 0.9235, 0.5301], ["Ti", 0.8346, 0.9979, 0.8836], ["O", 0.4865, 0.4663, 0.8929], ["O", 0.7365, 0.9356, 0.5912], ["O", 0.0472, 0.0436, 0.785], ["Ti", 0.1537, 0.2999, 0.5869], ["Ti", 0.4306, 0.0428, 0.6262], ["O", 0.687, 0.1208, 0.9614], ["Ti", 0.0781, 0.9185, 0.5702], ["O", 0.3017, 0.0227, 0.866], ["Ti", 0.0998, 0.5968, 0.6693], ["O", 0.1335, 0.7933, 0.54], ["Ti", 0.0698, 0.0555, 0.9386], ["O", 0.0623, 0.9672, 0.6258], ["O", 0.8123, 0.7125, 0.6053], ["Ti", 0.6209, 0.1568, 0.917], ["O", 0.5244, 0.0534, 0.9091], ["O", 0.474, 0.8935, 0.8263], ["O", 0.3553, 0.9746, 0.756], ["O", 0.0235, 0.7722, 0.7932], ["Ti", 0.4213, 0.7577, 0.8096], ["O", 0.4136, 0.0925, 0.5468], ["O", 0.5982, 0.1605, 0.5224], ["O", 0.2097, 0.1381, 0.7465], ["O", 0.5782, 0.5328, 0.7273], ["Ti", 0.5927, 0.5557, 0.783], ["Ti", 0.8192, 0.6224, 0.8953], ["O", 0.9368, 0.5771, 0.5583], ["Ti", 0.0303, 0.7692, 0.7311], ["O", 0.578, 0.3443, 0.5801], ["Ti", 0.5789, 0.8974, 0.5821], ["Ti", 0.4839, 0.9967, 0.7823], ["O", 0.9006, 0.2956, 0.6724], ["O", 0.0418, 0.2364, 0.6094], ["O", 0.1292, 0.2042, 0.8273]]}, "structure_after_r2scan": {"lattice_angstrom": [[12.697, 0.0, 0.0], [0.0, 12.697, 0.0], [0.0, 0.0, 32.572]], "sites_fractional": [["Ga", 0.9472, 0.972, 0.4888], ["In", 0.296, 0.2861, 0.4913], ["Ga", 0.0105, 0.4994, 0.4793], ["In", 0.1921, 0.7256, 0.4856], ["Ga", 0.521, 0.0522, 0.5058], ["In", 0.735, 0.2645, 0.4983], ["Ga", 0.4566, 0.5067, 0.4723], ["In", 0.7403, 0.7644, 0.483], ["Sb", 0.1219, 0.3571, 0.4386], ["Sb", 0.396, 0.128, 0.4443], ["Sb", 0.0925, 0.8787, 0.4385], ["Sb", 0.3628, 0.6532, 0.4317], ["Sb", 0.6058, 0.3779, 0.44], ["Sb", 0.8649, 0.1322, 0.4455], ["Sb", 0.5962, 0.8833, 0.4393], ["Sb", 0.8823, 0.6312, 0.4388], ["Ga", 0.9951, 0.2438, 0.3915], ["In", 0.2491, 0.9992, 0.3941], ["Ga", 0.9946, 0.7486, 0.3876], ["In", 0.2452, 0.4959, 0.3903], ["Ga", 0.503, 0.2496, 0.3895], ["In", 0.7447, 0.996, 0.3922], ["Ga", 0.5044, 0.7547, 0.3871], ["In", 0.7488, 0.5002, 0.3917], ["Sb", 0.1164, 0.125, 0.3411], ["Sb", 0.3836, 0.375, 0.3411], ["Sb", 0.1164, 0.625, 0.3411], ["Sb", 0.3836, 0.875, 0.3411], ["Sb", 0.6164, 0.125, 0.3411], ["Sb", 0.8836, 0.375, 0.3411], ["Sb", 0.6164, 0.625, 0.3411], ["Sb", 0.8836, 0.875, 0.3411], ["Ga", 0.0, 0.0, 0.2924], ["In", 0.25, 0.25, 0.2924], ["Ga", 0.0, 0.5, 0.2924], ["In", 0.25, 0.75, 0.2924], ["Ga", 0.5, 0.0, 0.2924], ["In", 0.75, 0.25, 0.2924], ["Ga", 0.5, 0.5, 0.2924], ["In", 0.75, 0.75, 0.2924], ["Sb", 0.1164, 0.375, 0.2436], ["Sb", 0.3836, 0.125, 0.2436], ["Sb", 0.1164, 0.875, 0.2436], ["Sb", 0.3836, 0.625, 0.2436], ["Sb", 0.6164, 0.375, 0.2436], ["Sb", 0.8836, 0.125, 0.2436], ["Sb", 0.6164, 0.875, 0.2436], ["Sb", 0.8836, 0.625, 0.2436], ["Ga", 0.0, 0.25, 0.1949], ["In", 0.25, 0.0, 0.1949], ["Ga", 0.0, 0.75, 0.1949], ["In", 0.25, 0.5, 0.1949], ["Ga", 0.5, 0.25, 0.1949], ["In", 0.75, 0.0, 0.1949], ["Ga", 0.5, 0.75, 0.1949], ["In", 0.75, 0.5, 0.1949], ["Sb", 0.1164, 0.125, 0.1462], ["Sb", 0.3836, 0.375, 0.1462], ["Sb", 0.1164, 0.625, 0.1462], ["Sb", 0.3836, 0.875, 0.1462], ["Sb", 0.6164, 0.125, 0.1462], ["Sb", 0.8836, 0.375, 0.1462], ["Sb", 0.6164, 0.625, 0.1462], ["Sb", 0.8836, 0.875, 0.1462], ["Ga", 0.9992, 0.0021, 0.099], ["In", 0.2579, 0.2416, 0.0948], ["Ga", 0.0089, 0.4915, 0.0972], ["In", 0.2521, 0.748, 0.0983], ["Ga", 0.4982, 0.0042, 0.0952], ["In", 0.74, 0.2584, 0.0972], ["Ga", 0.5114, 0.4904, 0.0983], ["In", 0.7473, 0.753, 0.096], ["Sb", 0.1377, 0.381, 0.0468], ["Sb", 0.3913, 0.1256, 0.0385], ["Sb", 0.1257, 0.8841, 0.051], ["Sb", 0.3904, 0.6153, 0.0542], ["Sb", 0.6339, 0.395, 0.0425], ["Sb", 0.8832, 0.1322, 0.0546], ["Sb", 0.6155, 0.8811, 0.0456], ["Sb", 0.8913, 0.6231, 0.0512], ["Ga", 0.0077, 0.2519, 0.0093], ["In", 0.2826, 0.9561, 0.9957], ["Ga", 0.0347, 0.7313, 0.0108], ["In", 0.275, 0.5067, 0.9947], ["Ga", 0.4871, 0.2967, 0.9971], ["In", 0.7584, 0.0118, 0.0032], ["Ga", 0.4849, 0.7519, 0.0067], ["In", 0.7821, 0.5377, 0.9855], ["O", 0.7268, 0.9945, 0.6806], ["O", 0.2962, 0.2917, 0.8984], ["Ti", 0.0611, 0.081, 0.8379], ["O", 0.8548, 0.4241, 0.6139], ["O", 0.9057, 0.9204, 0.8379], ["Ti", 0.0827, 0.4911, 0.752], ["O", 0.2871, 0.6564, 0.5371], ["O", 0.6978, 0.6217, 0.6581], ["O", 0.4796, 0.2837, 0.8618], ["Ti", 0.9714, 0.4, 0.9316], ["O", 0.0361, 0.1263, 0.6985], ["O", 0.2267, 0.2267, 0.5487], ["O", 0.1285, 0.572, 0.5008], ["Ti", 0.8375, 0.4799, 0.8062], ["Ti", 0.1347, 0.8951, 0.6594], ["O", 0.7115, 0.7597, 0.5484], ["Ti", 0.1051, 0.0394, 0.7307], ["O", 0.2496, 0.5558, 0.6611], ["O", 0.1343, 0.6297, 0.992], ["O", 0.9182, 0.7443, 0.8817], ["Ti", 0.2854, 0.0949, 0.5636], ["O", 0.6877, 0.296, 0.8821], ["O", 0.3961, 0.8719, 0.9041], ["O", 0.1605, 0.3718, 0.7606], ["Ti", 0.4028, 0.5531, 0.8456], ["Ti", 0.8791, 0.8232, 0.9419], ["Ti", 0.2305, 0.737, 0.5837], ["Ti", 0.9734, 0.185, 0.6529], ["O", 0.9548, 0.4762, 0.7716], ["Ti", 0.3957, 0.3082, 0.6531], ["O", 0.8854, 0.5493, 0.849], ["Ti", 0.7857, 0.6415, 0.7179], ["O", 0.2672, 0.3222, 0.6306], ["Ti", 0.5998, 0.37, 0.846], ["O", 0.2986, 0.0757, 0.6173], ["O", 0.1112, 0.6267, 0.7271], ["O", 0.8373, 0.3346, 0.8195], ["Ti", 0.592, 0.5251, 0.6701], ["Ti", 0.3116, 0.8673, 0.7306], ["O", 0.5867, 0.7655, 0.6087], ["Ti", 0.0032, 0.8179, 0.8445], ["O", 0.6373, 0.5238, 0.9568], ["O", 0.367, 0.816, 0.982], ["O", 0.4945, 0.4782, 0.8119], ["O", 0.2175, 0.9681, 0.6996], ["Ti", 0.4595, 0.778, 0.6485], ["O", 0.4479, 0.9068, 0.6098], ["O", 0.7779, 0.8973, 0.9079], ["O", 0.5516, 0.6776, 0.8034], ["O", 0.2893, 0.6131, 0.9433], ["Ti", 0.1579, 0.2821, 0.8868], ["O", 0.0367, 0.9096, 0.7163], ["O", 0.2263, 0.7815, 0.918], ["Ti", 0.138, 0.5265, 0.8569], ["Ti", 0.2424, 0.5203, 0.5352], ["O", 0.5895, 0.0386, 0.6109], ["O", 0.1995, 0.9767, 0.94], ["O", 0.4338, 0.3169, 0.5392], ["O", 0.1068, 0.3407, 0.9329], ["O", 0.7155, 0.7679, 0.7214], ["Ti", 0.9731, 0.6683, 0.5979], ["O", 0.3607, 0.7011, 0.6109], ["O", 0.6106, 0.9538, 0.7596], ["O", 0.4318, 0.8251, 0.7649], ["O", 0.7609, 0.5902, 0.771], ["Ti", 0.1958, 0.7147, 0.8074], ["O", 0.0607, 0.4632, 0.6927], ["Ti", 0.369, 0.7365, 0.9295], ["O", 0.8786, 0.0958, 0.6313], ["Ti", 0.5184, 0.2298, 0.5645], ["Ti", 0.2453, 0.9021, 0.8814], ["O", 0.3779, 0.2573, 0.7031], ["O", 0.8667, 0.5104, 0.9295], ["O", 0.1063, 0.1408, 0.8948], ["O", 0.0234, 0.7653, 0.954], ["O", 0.8581, 0.8858, 0.9891], ["O", 0.7775, 0.3282, 0.5548], ["O", 0.2794, 0.502, 0.8646], ["O", 0.4513, 0.4408, 0.6561], ["O", 0.5467, 0.8577, 0.6821], ["O", 0.9998, 0.0012, 0.5399], ["O", 0.4754, 0.639, 0.668], ["O", 0.4639, 0.2082, 0.6202], ["O", 0.4309, 0.0485, 0.6827], ["O", 0.1299, 0.6536, 0.605], ["Ti", 0.8299, 0.8363, 0.5672], ["Ti", 0.3732, 0.5657, 0.6349], ["O", 0.348, 0.2666, 0.7939], ["O", 0.8496, 0.8743, 0.5102], ["Ti", 0.5016, 0.4677, 0.5664], ["O", 0.4401, 0.6686, 0.8788], ["O", 0.5635, 0.5549, 0.6044], ["O", 0.7365, 0.552, 0.5607], ["O", 0.707, 0.2018, 0.6266], ["O", 0.2123, 0.857, 0.6146], ["O", 0.9532, 0.9882, 0.9202], ["O", 0.3603, 0.4976, 0.5818], ["O", 0.1238, 0.7015, 0.8567], ["Ti", 0.6878, 0.6549, 0.5982], ["O", 0.9299, 0.1291, 0.8472], ["O", 0.2864, 0.8195, 0.8345], ["Ti", 0.4529, 0.9879, 0.8765], ["Ti", 0.7227, 0.3348, 0.6128], ["O", 0.2078, 0.7934, 0.7554], ["Ti", 0.2128, 0.2518, 0.7803], ["O", 0.1447, 0.5673, 0.8008], ["Ti", 0.9211, 0.4449, 0.6672], ["O", 0.9131, 0.7087, 0.7226], ["O", 0.0979, 0.3929, 0.8551], ["O", 0.5989, 0.2867, 0.8011], ["O", 0.9768, 0.5816, 0.6444], ["Ti", 0.4778, 0.2136, 0.8084], ["O", 0.9326, 0.3572, 0.9809], ["O", 0.7491, 0.1115, 0.8791], ["O", 0.5067, 0.6934, 0.9533], ["O", 0.1525, 0.4321, 0.5649], ["O", 0.687, 0.4749, 0.8225], ["O", 0.8326, 0.5052, 0.7], ["O", 0.9758, 0.814, 0.5787], ["O", 0.3448, 0.8077, 0.6834], ["O", 0.4948, 0.079, 0.8299], ["Ti", 0.8484, 0.4654, 0.556], ["Ti", 0.3728, 0.1228, 0.725], ["O", 0.323, 0.4529, 0.4962], ["O", 0.5256, 0.2602, 0.9417], ["O", 0.9091, 0.2995, 0.9], ["O", 0.0806, 0.5522, 0.9114], ["Ti", 0.7405, 0.0575, 0.6319], ["O", 0.338, 0.6456, 0.8073], ["O", 0.5286, 0.5309, 0.5201], ["O", 0.6871, 0.628, 0.8867], ["Ti", 0.5735, 0.5914, 0.918], ["O", 0.0912, 0.7559, 0.6733], ["O", 0.8117, 0.6966, 0.9481], ["Ti", 0.1386, 0.668, 0.9374], ["O", 0.6625, 0.4058, 0.6556], ["O", 0.2065, 0.9961, 0.5446], ["O", 0.3881, 0.3883, 0.9686], ["O", 0.1061, 0.933, 0.8599], ["O", 0.0637, 0.1388, 0.98], ["O", 0.9046, 0.429, 0.506], ["O", 0.4891, 0.1315, 0.7578], ["Ti", 0.4251, 0.3441, 0.9137], ["Ti", 0.8291, 0.2438, 0.861], ["Ti", 0.6572, 0.8936, 0.7115], ["O", 0.5637, 0.9319, 0.5329], ["Ti", 0.8453, 0.9968, 0.8809], ["O", 0.4987, 0.4694, 0.8927], ["O", 0.7496, 0.9375, 0.5934], ["O", 0.0676, 0.042, 0.7848], ["Ti", 0.1699, 0.3093, 0.5909], ["Ti", 0.4418, 0.047, 0.6283], ["O", 0.7029, 0.1265, 0.9616], ["Ti", 0.0876, 0.9262, 0.5701], ["O", 0.3147, 0.025, 0.8689], ["Ti", 0.1129, 0.5989, 0.6697], ["O", 0.1534, 0.8041, 0.542], ["Ti", 0.0778, 0.0542, 0.9378], ["O", 0.06, 0.9755, 0.6252], ["O", 0.8275, 0.7157, 0.6063], ["Ti", 0.6375, 0.1625, 0.9173], ["O", 0.5405, 0.0576, 0.911], ["O", 0.4976, 0.8909, 0.8341], ["O", 0.353, 0.9955, 0.7592], ["O", 0.0386, 0.7736, 0.7924], ["Ti", 0.4383, 0.7638, 0.8145], ["O", 0.4276, 0.0965, 0.5505], ["O", 0.6087, 0.1661, 0.5243], ["O", 0.2221, 0.1468, 0.7414], ["O", 0.5948, 0.5344, 0.7276], ["Ti", 0.6076, 0.5571, 0.7831], ["Ti", 0.8303, 0.6259, 0.895], ["O", 0.9502, 0.5804, 0.5587], ["Ti", 0.0396, 0.7675, 0.7314], ["O", 0.5921, 0.3498, 0.5817], ["Ti", 0.5914, 0.9032, 0.5847], ["Ti", 0.4888, 0.9798, 0.7838], ["O", 0.9098, 0.2979, 0.6739], ["O", 0.0579, 0.2443, 0.6128], ["O", 0.1451, 0.2034, 0.8269]]}, "definitions": "The barrier for holes is the channel's valence edge less the insulator's, and that for electrons is the insulator's conduction edge less the channel's. By our own rule, the glass's valence edge passes over one filled level for every 20 anions, which in oxides usually puts it 0.2 to 0.7 eV under the highest, and with nitrogen can put it further. Its conduction edge passes over up to as many empty levels that are spread over fewer than ten atoms.", "notes_on_the_results": {"caveats": ["The channel has next to no gap in this calculation, and any that the real one has would lower the barrier for electrons."]}, "run_times": ["r²SCAN and HSE06 on the channel's crystal in our DFT code (8 atoms): 296 s on 16 vCPUs (Intel Xeon).", "melt, quench and vibrations of the glass with PET-MAD, 6 runs (105 atoms): 1,273 to 3,228 s each on 4 vCPUs (AMD EPYC, Intel Xeon).", "r²SCAN relaxation of the glass in our DFT code, 6 runs (105 atoms): 143 to 1,404 s each on 16 vCPUs (AMD EPYC, Intel Xeon).", "levels of the glass in our DFT code, once with HSE06 and twice with dielectric-dependent PBE0, 6 runs (105 atoms): 282 to 732 s each on 16 vCPUs (AMD EPYC).", "melt and quench of the insulator on the channel with PET-MAD, 10 runs (268 atoms): 802 to 1,639 s each on 16 vCPUs (AMD EPYC, Intel Xeon).", "r²SCAN relaxation of the stack in our DFT code, 10 runs (268 atoms): 388 to 1,316 s each on 16 vCPUs (AMD EPYC, Intel Xeon)."]}